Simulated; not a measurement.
{"formula": "Pb2EuI6", "space_group": "R-3m", "property": "Mössbauer parameters", "of": {"nucleus": "151Eu"}, "method": {"name": "r²SCAN+rVV10", "program": "dft", "known_error": "In our tests its isomer shifts missed 26 measured ones by 1.3 mm/s on average, of a range of 14."}, "notes": ["The parameters are for atoms at rest. Velocities are for the γ ray of 21.54 keV. The coupling is eQVzz, for the ground level's tabulated quadrupole moment Q of +903 mb (Stone, IAEA, INDC(NDS)-0833, 2021).", "The isomer shift is against EuF₃, from the density at the nucleus by a straight line that is fitted to the measured shifts of 26 sites. It spreads the shifts of Eu(II) about half as widely again as they are measured. For Eu(III) it has held only in oxides and a fluoride. Beside Cl and Br, r²SCAN left that ion partly divalent, and its shift 4 mm/s too low. We haven't compared this nucleus's calculated couplings with measured ones.", "Spin–orbit coupling is left out, which can move the gradients at and beside Pb, Eu and I. In our tests it moved some heavy elements' by next to nothing, and Bi's in Bi₂Se₃ by over half.", "The gradients are those of the magnetic state, whose order, uneven filling of the orbitals or slight distortion can give a site a gradient or an asymmetry that the structure's symmetry forbids.", "The remaining notes are on the crystal's structure and ground state.", "r²SCAN can make the volume of a compound of divalent Eu 5% too small.", "r²SCAN puts europium's filled 4f states too high, so the real gap may be much wider than r²SCAN's.", "With spin–orbit coupling a gap in r²SCAN+rVV10 is usually too narrow, so it needn't be nearer the real one than the gap without.", "r²SCAN+rVV10 can choose the wrong magnetic order, or give one to a crystal that really has none."], "caution": "The crystal's structure or ground state is in some doubt; see the notes after the results.", "values": {"sites": {"Eu": {"isomer_shift_mm_per_s": -13.1, "quadrupole_coupling_mm_per_s": 0.77, "Vzz_1e21_V_per_m2": 0.61, "asymmetry": 0, "Vzz_axis": "along c"}}}, "structure": {"cell": {"a": 4.59, "c": 63.323}, "sites": [["Pb", "6c", 0, 0, 0.4447], ["Eu", "3a", 0, 0, 0], ["I", "6c", 0, 0, 0.0819], ["I", "6c", 0, 0, 0.1926], ["I", "6c", 0, 0, 0.3042]], "relaxed_in": "r²SCAN+rVV10", "starting_structure": "a calculated one, made by putting other elements into a structure from the Materials Project or the Crystallography Open Database and relaxing it with the learned potential PET-OMat"}, "ground_state": {"method": "r²SCAN+rVV10", "program": "dft", "energy_above_hull_meV_per_atom": 4, "magnetic_order": "ferromagnetic", "kind_of_order_is_decided_in_this_method": false}, "notes_on_the_results": {"notes": ["No hyperfine field is given, since in our tests at Eu and Gd its contact part was 3 to 8 times the whole measured field.", "The remaining notes are on the crystal's structure and ground state.", "The magnetic order is undecided, since the lowest states are too close to rank with confidence."]}, "run_times": {"this_property": ["r²SCAN+rVV10 single point with electric field gradients (9 atoms, 128 k-points, spin-polarised): 19 s on 16 vCPUs (AMD EPYC)."]}}